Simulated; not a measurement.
{"formula": "Pd4Pt3Ga", "space_group": "C2/m", "property": "Bader charges", "method": {"name": "r²SCAN, with Bader's analysis of the density", "program": "our DFT code", "known_error": "In our tests on over 100 crystals, our DFT code's and VASP's mean charges of an element differed by 0.01 e in the median, and by about 0.3 e at most, in perchlorates, where our DFT code's match a calculation with all the electrons."}, "notes": ["A Bader charge is not an oxidation state: in a salt it's usually smaller, and in an alloy it also counts how the atoms share the space.", "Our own script averages the atoms' charges, and gives any maximum of the density on a bond between two like atoms of a non-metal or metalloid to those atoms.", "Electrons between the atoms, as in an electride, count as an atom's unless the density has a maximum there.", "The values leave out spin–orbit coupling."], "structure": {"cell": {"a": 18.538, "b": 2.814, "c": 4.721, "beta": 103.81}, "sites": [["Pd", "4i", 0.2524, 0, 0.2544], ["Pd", "4i", 0.3736, 0, 0.0022], ["Pt", "2a", 0, 0, 0], ["Pt", "4i", 0.1174, 0, 0.4877], ["Ga", "2d", 0, 0.5, 0.5]], "relaxed_in": "r²SCAN", "starting_structure": "a calculated one from the Alexandria database"}, "values": {"mean_charges_e": {"Pd": 0.04, "Pt": -0.36, "Ga": 0.93}, "mean_basin_volumes_Å3": {"Pd": 14.6, "Pt": 17.0, "Ga": 10.3}}, "ground_state": {"method": "r²SCAN", "program": "our DFT code", "energy_above_hull_meV_per_atom": 58, "magnetic_order": "none"}, "run_times": {"this_property": ["Our DFT code, r²SCAN single point with Bader charges (8 atoms, 784 k-points): 25 s on 16 vCPUs (Intel Xeon)."]}}